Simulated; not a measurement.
{"step": "the O vacancy + H₂ → 2 H on its cations", "site": "a vacancy of O", "place": "2.7 Å into the amorphous Al₂O₃ from interface 1, SnO(001) under amorphous Al₂O₃", "stack": "amorphous Al₂O₃ on SnO(001)", "series": ["the reactions of one O vacancy (at O216, a vacancy of O) in a stack of amorphous Al₂O₃ on SnO(001), by the reagent", "the step the O vacancy + H₂ → 2 H on its cations, at the O vacancy of amorphous Al₂O₃ in a stack of amorphous Al₂O₃ on SnO(001), by its depth at interface 1, SnO(001) under amorphous Al₂O₃"], "model": "The clean cell has 221 atoms and is 10.7 × 10.7 Å in the plane. It repeats 15 Å of SnO and 13 Å of amorphous Al₂O₃, with no vacuum. The periodic stack has 15 Å of SnO(001), at its own lattice, and 13 Å of amorphous Al₂O₃, with two abrupt interfaces and no hydrogen. The glass was melted and quenched between the crystal's faces, with springs to keep the crystal whole, on the learned potential NEP89, and then annealed on the learned potential PET-MAD, while a restraint kept the layers from polarising along the normal. This one was chosen from 8 that r²SCAN+rVV10 relaxed, by their energies, gaps, built-in fields and odd coordinations. r²SCAN+rVV10 aged it by keeping whichever of 350 local disturbances lowered it, and relaxed its atoms and its period. Every Sn keeps its four O neighbours, and the outer ones' lone pairs face the glass. Three of those bond to Al, at 2.65 to 2.96 Å, and no other bond crosses. The disorder of so small a cell leaves a built-in field of about 0.2 V/nm in the SnO, in r²SCAN+rVV10. It is one model of many possible local structures.", "method": "Plane-wave PAW DFT in our DFT code, with waves that fade out about a cutoff of 510 eV and end at 561, the one k-point (¼, ¼, ¼) and 0.01 eV of Gaussian smearing. A model of springs sketched routes for this step, with its possible partners and the sides from which they meet. A learned potential followed those, and proposed 3 routes. The meta-GGA r²SCAN took a single point at each one's top, and relaxed the ends of the lowest 2, with all atoms free in a fixed lattice. It ran a climbing-image nudged elastic band of five inner images on 1 of them. The screened hybrid HSE06 then relaxed that route's ends and band again. The values in the double range-separated hybrid HISS are single points on HSE06's structures. The values in the GGA RPBE are single points on r²SCAN's structures. In this stack r²SCAN has rVV10 and HSE06 has D3(BJ), and the others have no dispersion. The periodic images of each stage's fitted dipole are removed by this study's own model of layered dielectrics. Every functional's start, top and end were solved with a search for lower electronic states. This is one step at one site of one model, and another mechanism can be lower. The energies have no vibrations, tunnelling or temperature.", "known_errors": "Against 10 measured activation energies of H₂'s reaction with dangling bonds and of the H's loss, with zero-point terms, HSE06 was 0.35 eV off on average (16% of their size). That missed our marks, but beat predicting no change between like cases. The others' mean misses were: HISS 0.36 eV (17%), r²SCAN 0.39 eV (18%). At the Si and Ge of a channel, its barriers counted from H₂ in the gas were on average 0.33 eV too low (21%), and its energies to free an H atom 0.48 eV too high (18%). Some of the measured barriers count from H₂ dissolved in the oxide, which could move that first error by 0.1 eV (6%) either way. Those are all in Si, SiGe, SiC or SiO₂, and no other material's, passivant's or step's energy was checked. In 162 cases drawn at random, a wider search from another seed found a top over 0.1 eV lower in r²SCAN for 11, by up to 1.05 eV (65% of its barrier). In 124 cases, VASP's r²SCAN barrier on the same structures differed by 0.01 eV on average (0.9%). A site alone was relaxed once from the clean stack's structure, with no search for lower forms. ", "notes": ["In r²SCAN another route's end, with the products placed otherwise, lies 0.17 eV under this one's, so the barrier from there is that much higher."], "conventions": "The reaction energy is the end's less the start's. Each is this route's own local minimum, with the reactants or the products side by side, and their lowest form can lie well under it. Atoms keep their numbers in the clean stack, but for added ones and the site's own H, which follow those, and z runs across the layers. Each near atom is given in one periodic image, so a bond may cross the cell's edge. An IAO charge is an atom's charge in our DFT code's intrinsic atomic orbitals.", "bonds_in_HSE06": {"broken": ["H222–H223"], "formed": ["Al121–H223", "Al131–H223", "Al145–H222"]}, "barrier_eV": {"HSE06": 0.48, "HISS": 0.5, "r²SCAN": 0.49, "RPBE": 0.56}, "reverse_barrier_eV": {"HSE06": 1.55, "HISS": 1.75, "r²SCAN": 1.52, "RPBE": 1.31}, "reaction_energy_eV": {"HSE06": -1.06, "HISS": -1.24, "r²SCAN": -1.03, "RPBE": -0.75}, "eV over the neutral site alone and H₂ in the gas": {"start": {"HSE06": -0.13, "HISS": 0.03, "r²SCAN": -0.09, "RPBE": 0.25}, "top": {"RPBE": 0.8}, "end": {"HSE06": -1.19, "HISS": -1.21, "r²SCAN": -1.11, "RPBE": -0.51}}, "agreement_of_the_functionals": {"spread_of_the_barrier": "0.08 eV, or 17% of HSE06's barrier", "all_give_the_reaction_energy_one_sign": true}, "paths": {"HSE06": {"distance_along_it_angstrom": [0.0, 1.12, 1.94, 2.96, 3.97, 5.01, 6.31], "uncorrected_energy_eV": [0.0, 0.05, 0.1, 0.18, 0.25, 0.48, -1.06], "lengths_angstrom": {"Al121–H223": [5.78, 4.97, 4.5, 3.89, 3.17, 2.44, 1.64], "Al131–H222": [4.56, 4.02, 3.54, 3.54, 3.42, 2.98, 2.96], "Al131–H223": [4.33, 3.54, 3.21, 2.94, 2.7, 2.26, 1.76], "Al145–H222": [3.33, 2.92, 2.74, 2.24, 2.0, 1.72, 1.59], "H222–H223": [0.75, 0.75, 0.75, 0.76, 0.78, 0.93, 2.09]}}, "r²SCAN": {"distance_along_it_angstrom": [0.0, 0.88, 1.91, 2.79, 3.81, 4.73, 6.09], "uncorrected_energy_eV": [0.0, 0.04, 0.13, 0.23, 0.32, 0.49, -1.02], "lengths_angstrom": {"Al121–H223": [5.75, 5.2, 4.51, 3.86, 3.15, 2.5, 1.64], "Al131–H222": [4.56, 4.18, 3.68, 3.55, 3.38, 2.99, 2.94], "Al131–H223": [4.3, 3.77, 3.22, 2.88, 2.66, 2.27, 1.76], "Al145–H222": [3.3, 2.96, 2.61, 2.25, 1.99, 1.73, 1.59], "H222–H223": [0.75, 0.75, 0.75, 0.76, 0.78, 0.92, 2.11]}}}, "hydrogen's_vibrations_in_r²SCAN": {"moving_atoms_with_all_others_held": ["H222", "H223"], "harmonic_modes_per_cm": {"start": [172, 211, 272, 357, 491, 4275], "top": ["459i", 529, 1052, 1131, 1480, 1987], "end": [673, 702, 743, 1204, 1735, 1824], "H₂ in the gas": [4437]}, "zero_point_energy_to_add_eV": {"barrier": {"H": 0.025, "D": 0.018}, "top_over_H₂_in_the_gas": {"H": 0.11, "D": 0.08}, "reverse_barrier": {"H": -0.044, "D": -0.031}, "reaction_energy": {"H": 0.068, "D": 0.048}}}, "rates": {"about": "Estimates as (kT/h) exp(−barrier/kT), with any zero-point term above, and with no entropy or tunnelling. They are for atoms that already lie as at that end, so the supply of a reactant isn't in them. A barrier under 0.15 eV has none, nor has a path with no top between its ends, or an end that is held or that lies over a dip. The isotope ratio is from the harmonic partition functions of the modes above. An error of 0.1 eV is a factor of 18 at 125 °C, and of 6 at 400 °C.", "forward at 125 °C": {"log10_per_second": {"HSE06": 6.5, "HISS": 6.3, "r²SCAN": 6.4, "RPBE": 5.5}, "spread_in_decades": 1.0, "rate_over_that_with_D_for_every_moving_H": 1.8}, "forward at 400 °C": {"log10_per_second": {"HSE06": 9.4, "HISS": 9.2, "r²SCAN": 9.3, "RPBE": 8.8}, "spread_in_decades": 0.6, "rate_over_that_with_D_for_every_moving_H": 1.9}, "reverse at 125 °C": {"log10_per_second": {"HSE06": -6.1, "HISS": -8.7, "r²SCAN": -5.8, "RPBE": -3.1}, "spread_in_decades": 5.6, "rate_over_that_with_D_for_every_moving_H": 1.6}, "reverse at 400 °C": {"log10_per_second": {"HSE06": 1.9, "HISS": 0.4, "r²SCAN": 2.1, "RPBE": 3.7}, "spread_in_decades": 3.3, "rate_over_that_with_D_for_every_moving_H": 1.5}}, "electrons_in_HSE06": {"gap of SnO, eV": 0.24, "start": {"iao_charges": {"H222": -0.01, "H223": 0.03, "Al121": 0.97, "Al131": 1.11, "Al145": 1.13}, "localised orbitals over the valence edge of SnO": [{"eV": -1.75, "spin": "both", "filling": 1.0, "largest_shares": {"Al121": 0.18, "Al131": 0.13, "Al145": 0.12}}]}, "top": {"iao_charges": {"H222": -0.1, "H223": 0.05, "Al121": 0.95, "Al131": 1.08, "Al145": 1.23}, "localised orbitals over the valence edge of SnO": [{"eV": -1.32, "spin": "both", "filling": 1.0, "largest_shares": {"Al121": 0.19, "H223": 0.17, "H222": 0.13, "Al131": 0.12}}]}, "end": {"iao_charges": {"H222": -0.27, "H223": -0.26, "Al121": 1.28, "Al131": 1.33, "Al145": 1.09}}}, "ends_in_HSE06": {"start": [{"atom": "H222", "bonds_angstrom": {"H223": 0.749}}, {"atom": "H223", "bonds_angstrom": {"H222": 0.749}}, {"atom": "Al121", "bonds_angstrom": {"O160": 1.777, "O188": 1.786, "O167": 1.831, "Al131": 2.819}, "bond_angles_degrees": [85.1, 87.4, 97.5, 110.9, 117.6, 150.8]}, {"atom": "Al131", "bonds_angstrom": {"O179": 1.71, "O209": 1.742, "O189": 1.774, "Al121": 2.819}, "bond_angles_degrees": [73.1, 88.2, 104.0, 104.1, 123.3, 132.2]}, {"atom": "Al145", "bonds_angstrom": {"O152": 1.808, "O169": 1.85, "O156": 1.917, "O201": 1.934}, "bond_angles_degrees": [78.6, 81.5, 89.6, 98.9, 110.6, 169.3]}], "end": [{"atom": "H222", "bonds_angstrom": {"Al145": 1.586}}, {"atom": "H223", "bonds_angstrom": {"Al121": 1.644, "Al131": 1.764}, "bond_angles_degrees": [122.5]}, {"atom": "Al121", "bonds_angstrom": {"H223": 1.644, "O160": 1.739, "O188": 1.748, "O167": 1.782}, "bond_angles_degrees": [88.7, 101.9, 107.7, 109.5, 124.2, 125.3]}, {"atom": "Al131", "bonds_angstrom": {"O179": 1.686, "O209": 1.718, "O189": 1.747, "H223": 1.764}, "bond_angles_degrees": [90.6, 93.3, 107.0, 108.6, 115.2, 131.5]}, {"atom": "Al145", "bonds_angstrom": {"H222": 1.586, "O169": 1.835, "O152": 1.888, "O156": 1.931, "O201": 2.027}}]}, "near_atoms_in_HSE06_angstrom": {"start": {"H223": [3.02, -1.49], "H222": [1.06, 2.65, -1.6], "Al145": [1.42, 0.49, 0.89], "Al131": [-2.16, 0.01, 0.26], "Al121": [-0.46, -1.79, 1.6], "O201": [2.34, -1.19, 0.65], "O156": [0.74, 2.21, 1.4], "O152": [1.72, 0.38, 2.67], "O209": [-2.59, 1.67, 0.57], "O179": [-2.94, -0.95, -0.92], "O169": [2.95, 1.04, 0.01], "O188": [0.77, -3.09, 1.58], "O189": [-2.96, -0.42, 1.78], "O167": [-0.3, -1.34, 3.37], "Al120": [0.43, 1.75, 3.17], "O160": [-1.61, -3.07, 1.17], "Al138": [2.37, -2.89, 1.07], "Al114": [3.91, -0.46, 0.33], "Al99": [-2.97, 1.26, 2.5], "Al139": [0.99, 3.96, 1.09], "Al136": [-4.12, -2.05, -0.37], "Al104": [3.75, 2.51, 0.6], "Al110": [3.57, 0.32, 3.15], "O206": [2.67, 3.96, 0.32], "Al119": [-0.25, -4.58, 1.69], "O213": [3.64, 2.21, 2.31], "Sn44": [-1.65, 2.82, -3.73], "O200": [-0.16, 5.02, 0.37], "Al112": [-2.75, -3.58, 2.37], "Al137": [-1.52, -1.82, 4.57], "O177": [-1.43, -4.6, 3.1]}, "top, those over 0.1 Å from the start": {"H223": [0.0, 0.0, 0.0], "H222": [0.58, 0.48, -0.55], "Al145": [1.59, 0.68, 0.83], "Al121": [-0.58, -1.78, 1.56], "O169": [3.13, 1.11, -0.02], "O188": [0.71, -3.03, 1.52], "O189": [-3.09, -0.4, 1.78], "Al104": [3.84, 2.61, 0.59]}, "end, those over 0.1 Å from the start": {"H223": [-0.77, -0.57, 0.75], "H222": [0.47, 0.56, -0.49], "Al145": [1.51, 0.7, 0.7], "Al131": [-2.35, 0.04, 0.26], "Al121": [-0.6, -1.9, 1.7], "O156": [0.78, 2.33, 1.44], "O152": [1.63, 0.38, 2.56], "O169": [3.14, 1.1, -0.02], "O189": [-3.1, -0.39, 1.78], "O160": [-1.7, -3.14, 1.18], "Al104": [3.82, 2.6, 0.59], "Al110": [3.48, 0.34, 3.11], "Sn44": [-1.55, 2.81, -3.73], "Al112": [-2.84, -3.62, 2.4]}}, "run_times": ["r²SCAN relaxation in our DFT code (221 atoms): 80 s on 16 vCPUs (AMD EPYC).", "r²SCAN single point with a search for lower states in our DFT code (221 atoms): 106 s on 16 vCPUs (AMD EPYC).", "sketches of the reaction's routes from a model of springs: 4 s on 2 vCPUs (Intel Xeon).", "searches for saddles and their ends with a learned potential, and not DFT (222 atoms): 41 s on one shared H100.", "r²SCAN single point in our DFT code, 3 runs (222 atoms): 40 to 142 s each on 16 vCPUs (AMD EPYC, Intel Xeon).", "r²SCAN relaxation of a reaction's end in our DFT code, 4 runs (222 atoms): 91 to 203 s each on 16 vCPUs (AMD EPYC, Intel Xeon).", "r²SCAN elastic band in our DFT code (222 atoms): 2,021 s on 16 vCPUs (Intel Xeon).", "r²SCAN single point with a search for lower states in our DFT code, 4 runs (220 to 222 atoms): 12 to 15 s each on one H100.", "r²SCAN relaxation of a reaction's end in our DFT code (220 atoms): 11 s on one H100.", "HSE06 relaxation in our DFT code (221 atoms): 338 s on 16 vCPUs (AMD EPYC).", "HSE06 single point with a search for lower states in our DFT code (221 atoms): 36 s on one H200.", "HSE06 relaxation of a reaction's end in our DFT code, 3 runs (220 to 222 atoms): 16 to 18 s each on one H100.", "HSE06 elastic band in our DFT code (222 atoms): 108 s on one H100.", "HSE06 single point with a search for lower states in our DFT code, 4 runs (220 to 222 atoms): 35 to 37 s each on one H100.", "HISS single point with a search for lower states in our DFT code, 4 runs (220 to 222 atoms): 49 to 51 s each on one H100.", "HISS single point with a search for lower states in our DFT code (221 atoms): 60 s on one H200.", "RPBE single point with a search for lower states in our DFT code, 4 runs (220 to 222 atoms): 10 to 21 s each on one H100.", "RPBE single point with a search for lower states in our DFT code (221 atoms): 91 s on 16 vCPUs (AMD EPYC).", "r²SCAN displacements of hydrogen in our DFT code, 3 runs (222 atoms): 485 to 594 s each on 16 vCPUs (AMD EPYC 9755)."]}